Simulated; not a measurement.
{"formula": "NiBi2", "space_group": "C2/m", "property": "phonon spectrum", "method": {"name": "harmonic phonons by finite displacements in r²SCAN+rVV10", "program": "The DFT code for the forces and phonopy 4.13 for the interpolation, with our own scripts for the force constants and sums", "known_error": "In our tests on crystals that r²SCAN makes metals without moments, the entropy at 298 K was typically 2% from the measured one and at worst 13% too low (13 crystals), the highest optical frequency at Γ, without any longitudinal shift, typically 4% and at worst 14% (14), and the zone's boundary wasn't tested."}, "notes": ["The force constants are from frozen waves at 14 distinct wavevectors, on a superlattice that is at least 11 Å across. The softest waves were calculated again with more k-points.", "The electrons are smeared by 0.15 eV, which weakens any anomaly that comes from the Fermi surface.", "The sums over the modes are given whether or not the crystal survives to each temperature, and leave out anharmonicity, thermal expansion and the electrons' part.", "The k-points can move a metal's low modes far: in our tests a denser mesh raised one by half in one metal, and made a large imaginary one real in another.", "An instability that the Fermi surface causes between the calculated wavevectors could be missed, as could a weak one to a uniform strain.", "The Debye temperature is that of a Debye spectrum with the same mean frequency, and can lie far from the usual one, which rests on the sound waves.", "The dispersion's lines are in the reciprocal axes of the conventional cell, and run from Γ up to the wave that doubles the primitive cell. A point with * is interpolated, which is least sure for the lowest branches, and can make a real mode imaginary.", "Wavevectors q are in the reciprocal axes of the conventional cell.", "The vibrations are calculated without spin–orbit coupling, which can shift them with such heavy atoms.", "The remaining notes are on the crystal's structure and ground state.", "The measured crystal that matches it was made under high pressure, and may be only metastable at normal pressure."], "structure": {"cell": {"a": 12.879, "b": 4.037, "c": 5.511, "beta": 100.43}, "sites": [["Ni", "4i", 0.2306, 0, 0.3489], ["Bi", "4i", 0.1613, 0, 0.82], ["Bi", "4i", 0.412, 0, 0.6926]], "relaxed_in": "r²SCAN+rVV10", "starting_structure": "a measured one from the Crystallography Open Database"}, "values": {"has_imaginary_modes": false, "highest_frequency_cm-1": 215, "optical_frequencies_at_gamma_cm-1": [54, 63, 67, 67, 68, 76, 77, 95, 102, 126, 153, 163, 167, 176, 214], "frequencies_at_zone_boundary_cm-1": {"q = (1, 0, 0)": [20, 25, 45, 47, 59, 63, 65, 72, 78, 85, 91, 100, 121, 152, 166, 169, 174, 211], "q = (0, 0, 1/2)": [30, 38, 47, 54, 56, 56, 65, 68, 77, 79, 87, 102, 133, 150, 167, 170, 175, 215], "q = (1, 0, 1/2)": [44, 45, 47, 52, 55, 61, 65, 74, 79, 80, 85, 103, 141, 150, 167, 167, 173, 213], "q = (1/2, 1/2, 1/2)": [46, 50, 52, 53, 64, 66, 72, 76, 79, 83, 93, 94, 121, 122, 151, 153, 203, 204], "q = (1/2, 1/2, 0)": [49, 53, 53, 66, 69, 70, 70, 77, 79, 82, 90, 92, 128, 129, 156, 159, 204, 204]}, "dispersion_cm-1": {"(ζ, 0, 0)": {"ζ = 0": [0, 0, 0, 54, 63, 67, 67, 68, 76, 77, 95, 102, 126, 153, 163, 167, 176, 214], "ζ = 1/4*": [7, 8, 17, 53, 61, 63, 68, 71, 77, 78, 95, 102, 125, 153, 164, 167, 176, 214], "ζ = 1/2": [14, 14, 32, 52, 56, 63, 70, 70, 78, 81, 94, 102, 123, 152, 166, 167, 175, 213], "ζ = 3/4*": [19, 21, 42, 48, 57, 63, 67, 72, 78, 84, 92, 101, 122, 152, 167, 168, 175, 212], "ζ = 1": [20, 25, 45, 47, 59, 63, 65, 72, 78, 85, 91, 100, 121, 152, 166, 169, 174, 211]}, "(0, ζ, 0)": {"ζ = 0": [0, 0, 0, 54, 63, 67, 67, 68, 76, 77, 95, 102, 126, 153, 163, 167, 176, 214], "ζ = 1/4*": [27, 35, 56, 59, 63, 67, 69, 73, 74, 83, 91, 99, 125, 143, 155, 169, 189, 211], "ζ = 1/2": [50, 52, 54, 66, 68, 69, 72, 77, 79, 81, 88, 93, 128, 129, 157, 158, 203, 205], "ζ = 3/4*": [36, 46, 47, 51, 60, 65, 73, 78, 81, 82, 86, 99, 124, 147, 156, 169, 187, 210], "ζ = 1": [20, 25, 45, 47, 59, 63, 65, 72, 78, 85, 91, 100, 121, 152, 166, 169, 174, 211]}, "(0, 0, ζ)": {"ζ = 0": [0, 0, 0, 54, 63, 67, 67, 68, 76, 77, 95, 102, 126, 153, 163, 167, 176, 214], "ζ = 1/8*": [8, 13, 21, 54, 62, 65, 67, 69, 75, 77, 95, 101, 127, 153, 164, 167, 176, 215], "ζ = 1/4*": [17, 25, 39, 53, 60, 61, 67, 67, 75, 77, 94, 100, 129, 152, 166, 167, 176, 215], "ζ = 3/8*": [25, 34, 49, 51, 58, 58, 64, 68, 77, 78, 90, 101, 132, 151, 167, 169, 175, 215], "ζ = 1/2": [30, 38, 47, 54, 56, 56, 65, 68, 77, 79, 87, 102, 133, 150, 167, 170, 175, 215]}}, "density_of_states": {"bin_width_cm-1": 20, "percent_of_modes": [1, 5, 18, 25, 16, 2, 8, 9, 7, 3, 6]}, "mean_frequency_cm-1": 99, "mean_frequency_by_element_cm-1": {"Ni": 154, "Bi": 72}, "debye_temperature_of_the_mean_frequency_K": 190, "widest_gap_cm-1": 17, "branch_groups": [{"branches": 12, "range_cm-1": [0, 103], "kinetic_energy_percent": {"Bi": 94}}, {"branches": 6, "range_cm-1": [120, 215], "kinetic_energy_percent": {"Ni": 89, "Bi": 11}}], "zero_point_energy_meV_per_atom": 18.5, "vibrational_free_energy_meV_per_atom": {"50 K": 17, "100 K": 8, "200 K": -23, "298 K": -66, "600 K": -243, "1000 K": -538}, "vibrational_entropy_J_per_K_mol_atoms": {"50 K": 9.6, "100 K": 21.8, "200 K": 37.4, "298 K": 47.0, "600 K": 64.2, "1000 K": 76.9}, "isochoric_heat_capacity_J_per_K_mol_atoms": {"50 K": 14.1, "100 K": 20.7, "200 K": 23.7, "298 K": 24.4, "600 K": 24.8, "1000 K": 24.9}, "isochoric_specific_heat_at_298_K_J_per_g_K": 0.153, "mean_on_site_force_constant_N_per_m": {"Ni": 88, "Bi": 74}, "rms_displacement_along_one_axis_at_298_K_Å": {"Ni": 0.107, "Bi": 0.106}, "rms_displacement_along_one_axis_at_0_K_Å": {"Ni": 0.047, "Bi": 0.036}, "rms_displacement_by_axis_at_298_K_Å": {"Ni": {"a": 0.117, "b": 0.091, "c": 0.112}, "Bi": {"a": 0.105, "b": 0.104, "c": 0.108}}}, "ground_state": {"method": "r²SCAN+rVV10", "program": "dft", "energy_above_hull_meV_per_atom": 1, "magnetic_order": "none"}, "notes_on_the_results": {"notes": ["The zone's boundary is listed only where a wave doubles the cell. The softest mode there has 88% of its kinetic energy on Bi and 12% on Ni, and moves the atoms mostly along b."]}, "run_times": {"this_property": ["r²SCAN+rVV10 single point, 114 runs: from 13 s (6 atoms, 672 k-points) to 2.7 min (24 atoms, 168 k-points) on 16 vCPUs, summing to 2.6 h.", "phonopy, phonon spectrum and thermal properties from given force constants (6 atoms): 2 s on 4 vCPUs (AMD EPYC).", "phonopy, phonon density of states from given force constants (6 atoms): 1 s on 4 vCPUs (AMD EPYC).", "phonopy, phonon dispersion from given force constants (6 atoms): 1 s on 4 vCPUs (AMD EPYC).", "Together these used 41 vCPU-hours."]}}